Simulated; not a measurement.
{"formula": "GaP", "space_group": "F-43m", "property": "relaxed structure and formation energy", "method": {"name": "r²SCAN", "program": "dft", "known_error": "On compounds other than oxides and halides in our tests, it missed measured formation enthalpies by 0.06 eV per atom and volumes by 1.6% on average. Its competing phases and elements may have used one too. Put on one zero, their energies agreed within 0.13 meV per atom in nine of ten, but about one magnetic run in fifty ended in another state."}, "notes": ["A learned potential took the relaxation's first steps, and DFT finished it. No distortion of lower symmetry was looked for, except any that an order of spins or orbitals brings, so the crystal may be unstable against one.", "The hull is built from a list of measured and predicted phases of these elements, in the same method. Most of those were relaxed by a learned potential and then loosely by DFT, which in a few left the potential's cell as it was.", "The gap in r²SCAN is typically 20 to 30% too narrow, by our tests."], "values": {"formation_energy_eV_per_atom": -0.526, "energy_above_hull_meV_per_atom": 0, "cohesive_energy_eV_per_atom": 3.64, "band_gap_eV": 1.84, "gap_is_direct": false, "least_direct_gap_eV": 2.36, "density_g_per_cm3": 4.13, "volume_Å3_per_atom": 20.26, "magnetic_order": "none", "dimensions_of_bonding": 3, "is_polar": false, "nearest_neighbours_Å": {"Ga–P": 2.36}, "neighbours": {"Ga": "4 P at 2.36 Å [GaP₄ tetrahedron]", "P": "4 Ga at 2.36 Å"}, "shortest_distances_of_other_pairs_Å": {"Ga–Ga": 3.86}, "lowest_mixture_of_other_formulas": [{"formula": "GaP3", "space_group": "R-3m", "share_of_atoms": 0.667, "formation_energy_eV_per_atom": -0.1, "structure_is_by_analogy": true}, {"formula": "Ga", "share_of_atoms": 0.333}], "energy_above_that_mixture_meV_per_atom": -459}, "measured": ["Measured at an unlisted temperature: a = 5.450 Å (Wyckoff, Crystal Structures, volume 1, 1963; COD 9008846). The relaxed volume is 0.1% larger.", "The measured enthalpy of formation is −0.535 eV per atom, from red phosphorus, at 298 K, by solution calorimetry in liquid tin, taken here to be of the form with space group F-43m (Yamaguchi et al., Materials Transactions, JIM, 1994). The calculation takes phosphorus as black, and not as red.", "The measured cohesive energy is 3.61 eV per atom, with the zero-point energy taken out (quoted by Jana and Śmiga, arXiv:2611.38481, 2026).", "The measured band gap is 2.35 eV, an indirect gap, at 1.3 K, taken here to be of the form with space group F-43m (quoted by Meyer, thesis, 2003).", "The measured least direct gap is 2.76 eV, at room temperature, by spectroscopic ellipsometry, on an epitaxial layer (Bushell et al., Scientific Reports, 2019).", "The measured binding energy of the exciton is 0.0205 eV, a mean over the split ground state, by wavelength-modulated absorption, on a pure sample (Humphreys et al., Physical Review B, 1978).", "The measured spin–orbit splitting of the valence-band top is 0.08 eV, at room temperature, by spectroscopic ellipsometry, on a film (Bushell et al., Scientific Reports, 2019).", "The measured electron mass is 0.25 mₑ, the transverse mass (quoted by Leveillee et al., arXiv:2301.02323, 2023).", "The measured hole mass is 0.54 mₑ, the heavy-hole mass, by cyclotron resonance (quoted by Leveillee et al., arXiv:2301.02323, 2023).", "The measured positron lifetime in the perfect crystal is 223 ps (quoted by Zhang et al., arXiv:1510.06471, 2015).", "The measured bulk modulus is 87.5 GPa, by x-ray diffraction under pressure, on a single crystal (Lavina et al., arXiv:1709.06667, 2017).", "The measured isotropic shear modulus is 55.3 GPa, from ultrasonic velocities (quoted by Toher et al., arXiv:1611.05714, 2016).", "The measured isotropic Poisson's ratio is 0.244, from ultrasonic velocities (quoted by Toher et al., arXiv:1611.05714, 2016).", "The measured hardness is 9.5 GPa, a Vickers hardness (quoted by Mazhnik and Oganov, Journal of Applied Physics, 2019).", "The measured Debye temperature is 444 K, from the low-temperature elastic constants, on a single crystal (Boyle and Sladek, Physical Review B, 1975).", "The measured pressure of the first change of structure is about 22 GPa, to GaP-II, a distorted rock-salt structure (quoted by Lavina et al., arXiv:2404.07758, 2024).", "The measured melting point is 1730 K (quoted by Adachi, Properties of Semiconductor Alloys, 2009).", "The measured heat capacity is 22.1 J/(K·mol of atoms), at 300 K (quoted by Nath et al., arXiv:1603.06924, 2016).", "The measured standard entropy is 25.25 J/(K·mol of atoms), at 298 K, by adiabatic calorimetry (Yamaguchi et al., Journal of the Japan Institute of Metals and Materials, 1996).", "The measured linear thermal expansion is 4.89 × 10⁻⁶/K, at 300 K (quoted by Adachi, Properties of Semiconductor Alloys, 2009).", "The measured thermal conductivity of the lattice is about 110 W/(m K), at 300 K (quoted by Wang et al., Nanophotonics, 2024).", "The measured highest Raman-active phonon that isn't an LO mode is 367 cm⁻¹, at 300 K, by Raman scattering (quoted by Samarasingha and Zollner, arXiv:2105.06662, 2021).", "The measured static permittivity is 10.97, at 300 K, by infrared ellipsometry, on a single crystal (Samarasingha and Zollner, arXiv:2105.06662, 2021).", "The measured electronic permittivity is 9.11, at 300 K (quoted by Skelton et al., arXiv:2005.00277, 2020).", "The measured refractive index is 3.014, for light of 4,000 nm, by minimum deviation in a prism, on a single crystal (Bond, Journal of Applied Physics, 1965).", "The measured electron mobility is 196 cm²/(V s), at 300 K, by the Hall effect, on an epitaxial film (Stringfellow et al., Journal of Applied Physics, 1975).", "The measured hole mobility is 150 cm²/(V s), given as an upper limit (quoted by the Ioffe Institute's archive of semiconductors).", "The measured ionisation energy is 6.01 eV, on the (110) face (quoted by Chen and Pasquarello, Physical Review B, 2014).", "The measured isotropic chemical shift of its P atoms is −143 ppm, relative to 85% H₃PO₄, at room temperature, by magic-angle-spinning NMR, on an impurity in a sample of Li₃GaP₂ (Restle et al., Chemistry – A European Journal, 2020).", "The measured elastic constants are C₁₁ = 140 GPa, C₁₂ = 62 GPa and C₄₄ = 70 GPa (quoted by Tanner et al., arXiv:1812.04560, 2018).", "A measured enthalpy of formation is usually for about 298 K, and from the elements in their standard states. It includes zero-point motion and the heat that the compound and its elements take up from 0 K, which a calculated formation energy leaves out.", "A measured cohesive energy includes spin–orbit coupling, which usually lowers it, and which matters only with heavier elements. Zero-point motion, which a calculated one leaves out, lowers it too, unless that has been taken out.", "A measured gap includes the effects of vibrations and of spin–orbit coupling, which usually narrow it, and an optical one is lower again by the exciton's binding. Where the gap is indirect, a value that isn't said to be direct or indirect may be the lowest direct gap.", "Measured: band gap 2.24 eV (p-type).", "Measured: band gap 2.25 eV (p-type).", "Measured: band gap 2.26 eV (zinc blende, indirect).", "Measured: cohesive energy 174 kcal/mol (zincblende).", "Measured: cohesive energy 3.51 eV per atom (zincblende).", "Measured: cohesive energy 3.65 eV per atom (zincblende).", "Measured: density 4130 kg/m³ (cubic -43m).", "Measured: density 4.13 g/cm³ (theoretical density).", "Measured: density 4138 kg/m³ (zincblende, 298 K).", "Measured: formation enthalpy -0.5312 eV/atom (zincblende, 300 K).", "Measured: formation enthalpy -103 kJ/mol (from red phosphorus, at 298 K, by solution calorimetry in liquid tin).", "Measured: formation enthalpy -100.2 kJ/mol (zincblende, 298 K).", "Measured: smallest direct gap 2.78 eV (E0 end point of the alloy series).", "Measured: smallest direct gap 2.78 eV (298 K, at zone centre).", "Measured: volume 20.24 Å³/atom (diffraction)."], "structure": {"cell": {"a": 5.452}, "sites": [["Ga", "4a", 0, 0, 0], ["P", "4c", 0.25, 0.25, 0.25]], "relaxed_in": "r²SCAN", "before_relaxation": {"source": "a measured one from the Crystallography Open Database", "space_group": "F-43m", "cell": {"a": 5.45}, "sites": [["Ga", "4a", 0, 0, 0], ["P", "4c", 0.25, 0.25, 0.25]]}}, "notes_on_the_results": {"notes": ["Through its 4 P, Ga shares corners with 12 Ga (Ga–P–Ga 109°).", "The formation energy is relative to α-Ga and black P (measured enthalpies usually start from red P or else from white P, which lies higher).", "Another structure of this formula, one from the Materials Project in space group P6_3mc, lies 10 meV per atom above the crystal.", "The relaxed crystal is itself among the listed phases, one from the Materials Project, and the Materials Project or the COD lists a sample in its space group.", "No moments survive from a start with parallel spins.", "The band gap is indirect, from Γ to a point near k = (0.85, 0, 0). The least direct gap lies at Γ. Here k is in the reciprocal axes of the conventional cell."]}, "run_times": {"relaxation_and_ground_state": ["r²SCAN single point, 2 runs (2 atoms): 5 s (1,024 k-points) and 6 s (6×6×6 k-mesh, spin-polarised) on 4 vCPUs (Intel Xeon).", "r²SCAN relaxation (2 atoms, 6×6×6 k-mesh, 4 steps): 5 s on 4 vCPUs (Intel Xeon).", "r²SCAN single point with band energies, 3 runs (2 atoms, 6×6×6 k-mesh): from 4 s (bands at 69 k-points) to 5 s (bands at 13 k-points) on 4 vCPUs (Intel Xeon), summing to 13 s.", "Together these used 1.9 vCPU-minutes."]}}